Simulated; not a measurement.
{"formula": "NaCdMnCl5", "space_group": "C2/c", "property": "orbital make-up of the electronic states", "method": {"name": "r²SCAN+U+rVV10 (U = 1.7 eV on Mn), with Löwdin's projections of the states", "program": "our DFT code", "known_error": "In our tests on eleven compounds of Cr to Ni, VASP's U, which acts on other orbitals than our DFT code's, gave the d states 1 to 9 points more of the valence edge, in one made the lowest empty state another band's, and moved the d states' centre up by up to 0.4 eV and the anion's p down by up to 0.6 in the five where those were compared, while another choice of orbitals often changes a share by 10 to 60% of itself."}, "notes": ["Our DFT code projects the states on free atoms' orbitals, made orthogonal by Löwdin's method, and our own script averages over energy, so counts and shares are approximate.", "A shell's centre is the mean energy of the middle 80% of its filled states, over all its element's atoms, and its marks are the means around their 10% and 90% points. Its count includes its share of the bonds, so a formally empty shell has one too.", "In our tests against measurement (in arXiv:1505.05245 and arXiv:2007.11150), r²SCAN put the d states of Zn and Cd 1.6 to 3.2 eV too high.", "Energies are from the valence-band top, and states are counted down to −12 eV, or −17 for Cd 4d and Cl 3p. A shell may have gaps between its marks, so its centre is a mean and needn't be a level. Weight in a distant band can pull a mark far out, and the centre too.", "The U lowers the filled states of the shell that it acts on and raises the empty ones, so these figures depend on its size.", "The shares of the highest filled and the lowest empty state are means over any states that are degenerate with them. Those within 0.3 eV can differ, since a flatter band nearby can outweigh that state.", "The remaining notes are on the crystal's structure and ground state.", "In our tests on five chlorides and bromides, the gap in r²SCAN with a U was up to 1.5 eV too narrow.", "r²SCAN+U+rVV10 can choose the wrong magnetic order, or give one to a crystal that really has none."], "caution": "Some of these results are doubtful; see the notes after them.", "values": {"filled_shells": {"Cd 4d": {"electrons_per_atom": 10.0, "centre_eV": -6.74, "lower_mark_eV": -6.9, "upper_mark_eV": -6.2}, "Mn 3d": {"electrons_per_atom": 5.2, "centre_eV": -2.29, "lower_mark_eV": -3.7, "upper_mark_eV": -0.2}, "Cl 3p": {"electrons_per_atom": 5.7, "centre_eV": -1.77, "lower_mark_eV": -3.5, "upper_mark_eV": -0.5}}, "shares_within_0.3_eV_of_the_valence_band_top_percent": {"Cl 3p": 70, "Mn 3d": 27, "Cd 4d": 1, "the rest": 2}, "shares_within_0.3_eV_of_the_conduction_band_bottom_percent": {"Cl 3p": 11, "Mn 3d": 6, "the rest": 84}, "shares_of_the_highest_filled_state_percent": {"Cl 3p": 70, "Mn 3d": 26, "Cd 4d": 2, "the rest": 1}, "shares_of_the_lowest_empty_state_percent": {"Cl 3p": 8, "Mn 3d": 2, "the rest": 90}}, "structure": {"cell": {"a": 8.357, "b": 11.44, "c": 9.212, "beta": 112.01}, "sites": [["Na", "4e", 0, 0.3511, 0.25], ["Cd", "4a", 0, 0, 0], ["Mn", "4e", 0, 0.6846, 0.25], ["Cl", "4e", 0, 0.0995, 0.25], ["Cl", "8f", 0.1487, 0.1957, 0.6346], ["Cl", "8f", 0.1739, 0.4398, 0.9531]], "relaxed_in": "r²SCAN+U+rVV10 (U = 1.7 eV on Mn)", "starting_structure": "a calculated one from the Alexandria database"}, "ground_state": {"method": "r²SCAN+U+rVV10", "program": "our DFT code", "energy_above_hull_meV_per_atom": 69, "magnetic_order": "antiferromagnetic"}, "notes_on_the_results": {"notes": ["The rest of the states lies in shells that aren't named, such as most elements' outer s, or in no orbital, as between the atoms. At the conduction-band bottom it is so large that the named shells are a poor description. Most metals' empty p shells aren't projected on, so their neighbours' counts and shares take in part of that weight."]}, "run_times": {"this_property": ["Our DFT code, r²SCAN+U+rVV10 single point with density of states (32 atoms, 36 k-points, 245-point k-mesh for the density of states, spin-polarised): 4.4 min on 16 vCPUs (AMD EPYC)."]}}